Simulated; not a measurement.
{"formula": "CaPdGe", "space_group": "Pnma", "property": "band gap", "method": {"name": "HSE06, without phonons or spin–orbit coupling", "program": "dft", "known_error": "In our tests HSE06 closed several narrow gaps, of up to 0.3 eV, and an optical one of 0.75 eV. A zero can also be false where the real crystal has a lower symmetry."}, "structure": {"cell": {"a": 7.17, "b": 4.45, "c": 7.458}, "sites": [["Ca", "4c", 0.0077, 0.25, 0.1979], ["Pd", "4c", 0.3097, 0.25, 0.9116], ["Ge", "4c", 0.1866, 0.25, 0.5856]], "relaxed_in": "r²SCAN", "starting_structure": "a calculated one from the Open Quantum Materials Database"}, "values": {"band_gap_eV": 0.0}, "ground_state": {"method": "r²SCAN", "program": "dft", "energy_above_hull_meV_per_atom": 27, "band_gap_eV": 0.0, "magnetic_order": "none"}, "notes_on_the_results": {"notes": ["The remaining notes are on the crystal's structure and ground state.", "The crystal lies 27 meV per atom above another structure of this formula, one from OQMD in space group Imm2."]}, "run_times": {"this_property": ["HSE06 single point with band energies (12 atoms, 72 k-points, bands at 9 k-points): 36 s on 16 vCPUs (AMD EPYC)."]}}